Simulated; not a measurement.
{"formula": "ZrNb2Mo", "space_group": "P4/mmm", "property": "relaxed structure and formation energy", "method": {"name": "r²SCAN", "program": "dft", "known_error": "On alloys and other crystals with few anions or none in our tests, it missed measured formation enthalpies by 0.05 eV per atom and volumes by 1.5% on average. Its competing phases and elements may have used any of our builds. Put on one zero, their energies agreed within 0.13 meV per atom in nine of ten, but about one magnetic run in fifty ended in another state."}, "notes": ["A learned potential took the relaxation's first steps, and DFT finished it. No distortion of lower symmetry was looked for, except any that an order of spins or orbitals brings, so the crystal may be unstable against one.", "The hull is built from a list of measured and predicted phases of these elements, in the same method. Most of those were relaxed by a learned potential and then loosely by DFT, which in a few left the potential's cell as it was.", "In our tests the cohesive energies of 22 transition metals missed by 0.4 eV per atom on average, and a compound carries its elements' errors in proportion.", "The states at the Fermi level are averaged over about 0.1 eV.", "The formation energy is relative to ω-Zr (lower in r²SCAN than its usual form), bcc Nb and bcc Mo.", "Our list of phases has no other structure of this formula, so none was compared."], "values": {"formation_energy_eV_per_atom": 0.002, "energy_above_hull_meV_per_atom": 77, "cohesive_energy_eV_per_atom": 6.04, "band_gap_eV": 0.0, "states_at_fermi_level_per_eV_per_atom": 1.14, "unenhanced_sommerfeld_coefficient_mJ_per_K2_per_mol_of_atoms": 2.7, "density_g_per_cm3": 8.36, "volume_Å3_per_atom": 18.53, "magnetic_order": "none", "dimensions_of_bonding": 3, "is_polar": false, "nearest_neighbours_Å": {"Nb–Mo": 2.77, "Zr–Nb": 3.02}, "neighbours": {"Zr": "8 Nb at 3.02 Å, 4 Zr at 3.25 Å and 2 Mo at 3.51 Å", "Nb": "4 Mo at 2.77 Å, 4 Zr at 3.02 Å and 5 Nb (1 at 3.09 and 4 at 3.25 Å)", "Mo": "8 Nb at 2.77 Å, 4 Mo at 3.25 Å and 2 Zr at 3.51 Å"}, "lowest_mixture_of_other_formulas": [{"formula": "Nb2Mo", "space_group": "I4/mmm", "share_of_atoms": 0.75, "formation_energy_eV_per_atom": -0.1, "structure_is_from": "Alexandria"}, {"formula": "Zr", "share_of_atoms": 0.25}], "energy_above_that_mixture_meV_per_atom": 77}, "structure": {"cell": {"a": 3.251, "c": 7.015}, "sites": [["Zr", "1a", 0, 0, 0], ["Nb", "2h", 0.5, 0.5, 0.2795], ["Mo", "1b", 0, 0, 0.5]], "relaxed_in": "r²SCAN", "before_relaxation": {"source": "a calculated one from the Alexandria database", "space_group": "P4/mmm", "cell": {"a": 3.264, "c": 7.009}, "sites": [["Zr", "1a", 0, 0, 0], ["Nb", "2h", 0.5, 0.5, 0.2768], ["Mo", "1b", 0, 0, 0.5]]}}, "notes_on_the_results": {"notes": ["No lower state came from starting with parallel or opposed spins."]}, "run_times": {"relaxation_and_ground_state": ["The learned potential PET-MAD, first guess at the structure, which DFT may not use (4 atoms): 11 s on 4 vCPUs (AMD EPYC).", "r²SCAN single point, 17 runs: from 5 s (4 atoms, 432 k-points, light settings) to 22 s (8 atoms, 256 k-points, spin-polarised, light settings) on 4 vCPUs (Intel Xeon), summing to 3.3 min.", "r²SCAN relaxation (4 atoms, 486 k-points, 6 steps): 16 s on 4 vCPUs (Intel Xeon).", "r²SCAN relaxation (4 atoms, 2,800 k-points, 5 steps): 11 s on 16 vCPUs (AMD EPYC).", "r²SCAN single point with band energies (4 atoms, 576 k-points, bands at 270 k-points): 11 s on 4 vCPUs (Intel Xeon).", "Together these used 19 vCPU-minutes."]}}